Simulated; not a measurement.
{"formula": "Ag2Au3Zn3", "space_group": "Immm", "property": "Bader charges", "method": {"name": "r²SCAN, with Bader's analysis of the density", "program": "our DFT code", "known_error": "In our tests on over 100 crystals, our DFT code's and VASP's mean charges of an element differed by 0.01 e in the median, and by about 0.3 e at most, in perchlorates, where our DFT code's match a calculation with all the electrons."}, "notes": ["Sites are numbered by element in the order of the structure's list, and are given only where an element's atoms differ by 0.05 e or more.", "A Bader charge is not an oxidation state: in a salt it's usually smaller, and in an alloy it also counts how the atoms share the space.", "Our own script averages the atoms' charges, and gives any maximum of the density on a bond between two like atoms of a non-metal or metalloid to those atoms.", "Electrons between the atoms, as in an electride, count as an atom's unless the density has a maximum there.", "The values leave out spin–orbit coupling."], "caution": "The crystal's structure or ground state is in some doubt; see the notes after the results.", "structure": {"cell": {"a": 3.629, "b": 4.183, "c": 16.906}, "sites": [["Ag", "4i", 0, 0, 0.2461], ["Au", "2a", 0, 0, 0], ["Au", "4j", 0.5, 0, 0.3793], ["Zn", "2c", 0.5, 0.5, 0], ["Zn", "4j", 0.5, 0, 0.1246]], "relaxed_in": "r²SCAN", "starting_structure": "a calculated one from the Alexandria database"}, "values": {"mean_charges_e": {"Ag": 0.01, "Au": -0.57, "Zn": 0.56}, "charges_of_unlike_sites_e": {"Zn1": 0.6, "Zn2": 0.54}, "mean_basin_volumes_Å3": {"Ag": 16.3, "Au": 20.0, "Zn": 11.9}}, "ground_state": {"method": "r²SCAN", "program": "our DFT code", "energy_above_hull_meV_per_atom": 29, "magnetic_order": "none"}, "notes_on_the_results": {"notes": ["The remaining notes are on the crystal's structure and ground state.", "The crystal's relaxation moved far from the starting structure."]}, "run_times": {"this_property": ["Our DFT code, r²SCAN single point with Bader charges (8 atoms, 675 k-points): 33 s on 4 vCPUs (AMD EPYC)."]}}